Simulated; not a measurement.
{"material": "amorphous Sr₀.₇Y₀.₃O₁.₁₅ on Ge", "family": "amorphous insulators on silicon, germanium and other cubic channels", "design": {"channel": "Ge", "host": "Sr", "guest": "Y", "share": 0.3, "nitrogen": 0}, "what": "one periodic stack of amorphous Sr₀.₇Y₀.₃O₁.₁₅ and Ge(001), with two interfaces", "formula": "Sr42Y18Ge88O85", "method": "A stack is periodic, with two abrupt interfaces on Ge(001), and has no native oxide, interlayer, hydrogen or fixed charge. The insulator has just enough extra anions to take the electrons of the faces' cut bonds. The insulator was melted and quenched between the faces by the learned potential PET-MAD, with every mass set to 25 u, under restraints that keep the channel whole, its back bonds free of anions, the anions apart and the film unpolarised. Then r²SCAN relaxed it for up to about eight steps at one k-point, with the channel's inner planes held, and lined up the two sides by the potentials at their atoms. The insulator's edges are medians over 6 cells of the glass alone, which PET-MAD quenched and r²SCAN relaxed. They are from PBE0 with 1/ε∞ of exact exchange, in one snapshot of PET-MAD's zero-point and 300 K vibrations. The channel's edges are HSE06's at r²SCAN's lattice, with the valence edge raised as spin–orbit coupling raises r²SCAN's. The code is our DFT code, but for the channel's lattice and spin–orbit shift and the glass's ε∞, which are VASP's.", "check_against_measurements": {"summary": "This method failed its check, against internal photoemission from one group on 12 channels and photoemission from seven groups on silicon. Between channels, a change in the insulator's conduction edge over the channel's valence edge was 0.68 eV off (root mean square), where 0.5 was allowed and predicting no change gives 0.70. A change of insulator was 0.69 eV off for electrons, against 0.64, and 0.87 for holes, against 0.92. Without silica, both were about twice as far off as predicting no change. Against internal photoemission, the conduction edges of insulators other than silica lay 0.5 eV too low on silicon, on average, and 0.5 eV too high on germanium. Barriers for holes were 0.7 eV too high on average, and Al₂O₃'s and HfO₂'s on silicon 0.9 to 2.3 eV too high. Nine of the alloy channels weren't compared, SiGe among them. The channel's gap, which the barrier for electrons subtracts, is unchecked, as are the density, the permittivity and the bonds.", "properties": {}}, "caveats": ["The potential feels no long-range field, and it sets where the ions near the interface end up, and so the interface's dipole. Melting eight pairs again in r²SCAN moved their mean barriers by up to 0.7 eV, and the standard errors leave that out.", "A stack has a gap if r²SCAN gives it over 0.3 eV at its one k-point. The others are averaged in, and the mean is unsound if they are the majority.", "By our own rule, a cell is partly crystallised if its cations' strongest Bragg peak is over half a perfect crystal's. Glassy ones have 0.15 to 0.4 of it, and some lie between.", "The hybrid's gaps of these glasses can miss those of real films by about 2 eV either way. Silica's is 9.9 eV against a measured 8.9 (Afanas'ev and Stesmans, 2000)."], "this_stack": {"electron_barrier_ev": 2.195, "hole_barrier_ev": 1.858, "r2scan_gap_at_one_k_point_ev": 0.951}, "mean_of_all_stacks": {"electron_barrier_ev": 2.061, "hole_barrier_ev": 1.992, "percent_with_a_gap": 100.0}, "partly_crystallised": false, "strongest_bragg_peak_of_the_cations": 0.256, "mean_atom_of_the_channel_faces": {"bonds_to_insulator_anions": 2.0, "bonds_to_insulator_cations": 0.0, "bonds_along_the_face": 0.0, "share_with_under_four_bonds": 0.0}, "largest_force_left_ev_angstrom": 0.111, "quench_ps": 13.8, "structure_from_learned_potential": {"lattice_angstrom": [[11.361, 0.0, 0.0], [0.0, 11.361, 0.0], [0.0, 0.0, 37.832]], "sites_fractional": [["Ge", 0.0177, 0.025, 0.3802], ["Ge", 0.2406, 0.2299, 0.3756], ["Ge", 0.9884, 0.4692, 0.3761], ["Ge", 0.269, 0.7605, 0.3732], ["Ge", 0.4878, 0.9893, 0.3716], ["Ge", 0.7761, 0.2657, 0.3712], ["Ge", 0.5269, 0.5147, 0.3801], ["Ge", 0.7397, 0.7299, 0.3791], ["Ge", 0.1294, 0.3685, 0.338], ["Ge", 0.375, 0.1258, 0.3358], ["Ge", 0.1203, 0.8768, 0.3406], ["Ge", 0.3832, 0.6161, 0.3394], ["Ge", 0.6288, 0.3789, 0.3387], ["Ge", 0.8869, 0.1247, 0.3369], ["Ge", 0.6357, 0.8723, 0.3398], ["Ge", 0.878, 0.6194, 0.3405], ["Ge", 0.0042, 0.2511, 0.2993], ["Ge", 0.2465, 0.998, 0.3006], ["Ge", 0.9982, 0.7496, 0.3024], ["Ge", 0.2516, 0.499, 0.3015], ["Ge", 0.502, 0.2542, 0.301], ["Ge", 0.7541, 0.0008, 0.3015], ["Ge", 0.5032, 0.7505, 0.3017], ["Ge", 0.7516, 0.5023, 0.3007], ["Ge", 0.125, 0.125, 0.2628], ["Ge", 0.375, 0.375, 0.2628], ["Ge", 0.125, 0.625, 0.2628], ["Ge", 0.375, 0.875, 0.2628], ["Ge", 0.625, 0.125, 0.2628], ["Ge", 0.875, 0.375, 0.2628], ["Ge", 0.625, 0.625, 0.2628], ["Ge", 0.875, 0.875, 0.2628], ["Ge", 0.0, 0.0, 0.2252], ["Ge", 0.25, 0.25, 0.2252], ["Ge", 0.0, 0.5, 0.2252], ["Ge", 0.25, 0.75, 0.2252], ["Ge", 0.5, 0.0, 0.2252], ["Ge", 0.75, 0.25, 0.2252], ["Ge", 0.5, 0.5, 0.2252], ["Ge", 0.75, 0.75, 0.2252], ["Ge", 0.125, 0.375, 0.1877], ["Ge", 0.375, 0.125, 0.1877], ["Ge", 0.125, 0.875, 0.1877], ["Ge", 0.375, 0.625, 0.1877], ["Ge", 0.625, 0.375, 0.1877], ["Ge", 0.875, 0.125, 0.1877], ["Ge", 0.625, 0.875, 0.1877], ["Ge", 0.875, 0.625, 0.1877], ["Ge", 0.0, 0.25, 0.1501], ["Ge", 0.25, 0.0, 0.1501], ["Ge", 0.0, 0.75, 0.1501], ["Ge", 0.25, 0.5, 0.1501], ["Ge", 0.5, 0.25, 0.1501], ["Ge", 0.75, 0.0, 0.1501], ["Ge", 0.5, 0.75, 0.1501], ["Ge", 0.75, 0.5, 0.1501], ["Ge", 0.125, 0.125, 0.1126], ["Ge", 0.375, 0.375, 0.1126], ["Ge", 0.125, 0.625, 0.1126], ["Ge", 0.375, 0.875, 0.1126], ["Ge", 0.625, 0.125, 0.1126], ["Ge", 0.875, 0.375, 0.1126], ["Ge", 0.625, 0.625, 0.1126], ["Ge", 0.875, 0.875, 0.1126], ["Ge", 0.9974, 0.0015, 0.075], ["Ge", 0.2517, 0.2535, 0.0728], ["Ge", 0.0033, 0.494, 0.0728], ["Ge", 0.2518, 0.751, 0.0732], ["Ge", 0.5032, 0.9965, 0.0734], ["Ge", 0.7507, 0.2537, 0.0743], ["Ge", 0.4931, 0.506, 0.0722], ["Ge", 0.7521, 0.7501, 0.0748], ["Ge", 0.1365, 0.3811, 0.0314], ["Ge", 0.3789, 0.1249, 0.0361], ["Ge", 0.1169, 0.8731, 0.0373], ["Ge", 0.3788, 0.6407, 0.0308], ["Ge", 0.6194, 0.3751, 0.0366], ["Ge", 0.885, 0.135, 0.0374], ["Ge", 0.6377, 0.8773, 0.0353], ["Ge", 0.8685, 0.6173, 0.0378], ["Ge", 0.0309, 0.2284, 0.9959], ["Ge", 0.236, 0.0083, 0.002], ["Ge", 0.0, 0.7324, 0.0007], ["Ge", 0.2297, 0.5407, 0.9918], ["Ge", 0.5178, 0.2361, 0.9972], ["Ge", 0.7478, 0.0268, 0.0001], ["Ge", 0.542, 0.7421, 0.9934], ["Ge", 0.729, 0.5098, 0.9982], ["O", 0.8252, 0.2155, 0.8048], ["O", 0.4092, 0.9997, 0.8911], ["Y", 0.7127, 0.2076, 0.7589], ["Sr", 0.8131, 0.5897, 0.6601], ["O", 0.1475, 0.6526, 0.8371], ["Sr", 0.5313, 0.2351, 0.4362], ["O", 0.5091, 0.9225, 0.559], ["Sr", 0.6477, 0.6846, 0.4647], ["O", 0.6837, 0.8335, 0.7538], ["O", 0.015, 0.5756, 0.6013], ["Sr", 0.7132, 0.616, 0.7634], ["O", 0.7174, 0.1924, 0.4073], ["Sr", 0.8799, 0.9435, 0.7395], ["Y", 0.4276, 0.572, 0.6303], ["O", 0.209, 0.1276, 0.7986], ["O", 0.4841, 0.4619, 0.4215], ["O", 0.9589, 0.9911, 0.4217], ["Sr", 0.4356, 0.9513, 0.6172], ["O", 0.2797, 0.5212, 0.9488], ["O", 0.0394, 0.3476, 0.8377], ["O", 0.5991, 0.0748, 0.7864], ["O", 0.9298, 0.772, 0.9601], ["O", 0.8166, 0.0166, 0.9589], ["O", 0.6487, 0.5786, 0.7027], ["Sr", 0.0134, 0.6917, 0.7368], ["Sr", 0.9638, 0.7617, 0.8393], ["Sr", 0.2279, 0.985, 0.8502], ["Sr", 0.5001, 0.434, 0.8105], ["Sr", 0.2546, 0.4427, 0.7332], ["Sr", 0.8082, 0.244, 0.5259], ["O", 0.1, 0.6276, 0.9814], ["Y", 0.1371, 0.5442, 0.6479], ["Y", 0.3697, 0.8995, 0.4421], ["Y", 0.8824, 0.618, 0.5609], ["O", 0.3086, 0.5506, 0.6793], ["Y", 0.1998, 0.9227, 0.7616], ["O", 0.5376, 0.8144, 0.9526], ["Sr", 0.9793, 0.0234, 0.5796], ["Sr", 0.6358, 0.8051, 0.6903], ["Y", 0.566, 0.8815, 0.7954], ["O", 0.3791, 0.8733, 0.3807], ["O", 0.742, 0.1848, 0.8808], ["O", 0.9313, 0.9231, 0.8822], ["O", 0.6351, 0.2163, 0.7036], ["O", 0.9797, 0.6435, 0.4829], ["Y", 0.25, 0.2902, 0.8391], ["Y", 0.3788, 0.8409, 0.9186], ["O", 0.6534, 0.892, 0.8485], ["O", 0.0035, 0.5633, 0.6887], ["O", 0.4986, 0.5381, 0.5748], ["Sr", 0.9979, 0.8457, 0.6571], ["Sr", 0.6617, 0.4057, 0.6014], ["O", 0.6269, 0.6149, 0.9797], ["Sr", 0.3049, 0.7694, 0.6909], ["Sr", 0.1582, 0.1866, 0.4615], ["Sr", 0.3094, 0.5064, 0.5462], ["O", 0.6225, 0.633, 0.3943], ["O", 0.7743, 0.6867, 0.8913], ["O", 0.1976, 0.8128, 0.9004], ["O", 0.2936, 0.2839, 0.416], ["Sr", 0.7435, 0.8859, 0.9128], ["O", 0.8757, 0.3708, 0.3907], ["Sr", 0.0845, 0.343, 0.9041], ["Sr", 0.799, 0.3594, 0.8475], ["O", 0.8142, 0.3718, 0.6501], ["Sr", 0.9677, 0.3472, 0.6071], ["O", 0.1392, 0.1175, 0.9802], ["O", 0.2692, 0.4823, 0.6068], ["O", 0.1332, 0.1268, 0.3938], ["O", 0.0644, 0.3959, 0.7558], ["Y", 0.2038, 0.6162, 0.8911], ["Sr", 0.3274, 0.1432, 0.9304], ["Sr", 0.6306, 0.9681, 0.5106], ["O", 0.6386, 0.3909, 0.7625], ["O", 0.0557, 0.5176, 0.4154], ["O", 0.184, 0.9377, 0.5772], ["O", 0.5202, 0.4106, 0.6466], ["O", 0.282, 0.4577, 0.7971], ["O", 0.0224, 0.5483, 0.8997], ["Sr", 0.9507, 0.3599, 0.7026], ["O", 0.7357, 0.7417, 0.5199], ["Sr", 0.019, 0.2062, 0.7821], ["Sr", 0.2677, 0.4947, 0.4345], ["O", 0.1966, 0.1696, 0.8833], ["Y", 0.5717, 0.3982, 0.7035], ["Sr", 0.5958, 0.7241, 0.5703], ["O", 0.4991, 0.8282, 0.4749], ["Sr", 0.0118, 0.7261, 0.4277], ["O", 0.3986, 0.2927, 0.7145], ["O", 0.8517, 0.0302, 0.5045], ["O", 0.2408, 0.7349, 0.419], ["Sr", 0.3975, 0.1456, 0.7732], ["Sr", 0.556, 0.1053, 0.8563], ["Sr", 0.3268, 0.6834, 0.8053], ["O", 0.593, 0.0009, 0.6616], ["O", 0.9188, 0.6112, 0.7913], ["O", 0.7968, 0.7625, 0.4208], ["O", 0.4804, 0.2827, 0.9542], ["O", 0.7461, 0.6005, 0.598], ["O", 0.2736, 0.4285, 0.8805], ["O", 0.6362, 0.135, 0.9857], ["O", 0.9483, 0.2621, 0.4714], ["Sr", 0.7749, 0.1415, 0.6566], ["Sr", 0.0488, 0.9359, 0.932], ["O", 0.2871, 0.9511, 0.9617], ["Sr", 0.1393, 0.0999, 0.6764], ["O", 0.1771, 0.7376, 0.6413], ["O", 0.8338, 0.2015, 0.585], ["O", 0.6616, 0.1687, 0.481], ["O", 0.847, 0.7865, 0.6932], ["Sr", 0.7672, 0.2334, 0.9408], ["O", 0.3416, 0.1121, 0.6503], ["Y", 0.8328, 0.1226, 0.4536], ["Y", 0.0747, 0.4986, 0.8056], ["O", 0.2682, 0.0086, 0.4745], ["O", 0.432, 0.247, 0.8297], ["O", 0.3615, 0.8999, 0.8014], ["O", 0.9713, 0.0457, 0.6413], ["O", 0.5512, 0.6711, 0.8067], ["O", 0.2557, 0.7019, 0.5423], ["O", 0.1893, 0.4095, 0.487], ["O", 0.3477, 0.9957, 0.725], ["Sr", 0.9197, 0.8341, 0.5066], ["O", 0.4893, 0.0355, 0.4158], ["O", 0.0899, 0.9177, 0.7116], ["O", 0.222, 0.7285, 0.7507], ["Y", 0.0035, 0.4525, 0.4857], ["O", 0.1109, 0.3291, 0.6604], ["O", 0.6126, 0.4797, 0.8631], ["O", 0.8805, 0.1594, 0.7286], ["Sr", 0.3224, 0.3194, 0.6483], ["Sr", 0.8335, 0.0399, 0.8401], ["Y", 0.4701, 0.1045, 0.6924], ["Y", 0.8821, 0.6076, 0.9297], ["Y", 0.141, 0.7536, 0.5841], ["O", 0.4222, 0.6742, 0.887], ["O", 0.9593, 0.8039, 0.5675], ["O", 0.4741, 0.754, 0.6421], ["O", 0.9749, 0.2667, 0.9547], ["Sr", 0.4548, 0.462, 0.9138], ["O", 0.0173, 0.9187, 0.7909], ["Sr", 0.3212, 0.8992, 0.5299], ["O", 0.9055, 0.4387, 0.5361], ["O", 0.7882, 0.4583, 0.9578], ["Y", 0.6026, 0.6703, 0.8627]]}, "structure_after_r2scan": {"lattice_angstrom": [[11.361, 0.0, 0.0], [0.0, 11.361, 0.0], [0.0, 0.0, 37.832]], "sites_fractional": [["Ge", 0.0157, 0.025, 0.3796], ["Ge", 0.2376, 0.229, 0.3756], ["Ge", 0.9854, 0.4691, 0.3756], ["Ge", 0.2679, 0.7612, 0.3731], ["Ge", 0.4844, 0.9885, 0.3717], ["Ge", 0.7738, 0.2666, 0.3718], ["Ge", 0.5233, 0.5151, 0.3798], ["Ge", 0.7377, 0.7285, 0.3785], ["Ge", 0.127, 0.3679, 0.338], ["Ge", 0.3742, 0.1261, 0.336], ["Ge", 0.1191, 0.8762, 0.3406], ["Ge", 0.3802, 0.6166, 0.3394], ["Ge", 0.6274, 0.3785, 0.339], ["Ge", 0.884, 0.126, 0.3371], ["Ge", 0.6342, 0.8739, 0.3404], ["Ge", 0.8767, 0.6193, 0.34], ["Ge", 0.0029, 0.2499, 0.299], ["Ge", 0.2462, 0.9978, 0.3005], ["Ge", 0.9977, 0.7493, 0.3016], ["Ge", 0.2503, 0.4983, 0.301], ["Ge", 0.5015, 0.2538, 0.3005], ["Ge", 0.7531, 0.0004, 0.3011], ["Ge", 0.5028, 0.7507, 0.3017], ["Ge", 0.7506, 0.5012, 0.3004], ["Ge", 0.125, 0.125, 0.2628], ["Ge", 0.375, 0.375, 0.2628], ["Ge", 0.125, 0.625, 0.2628], ["Ge", 0.375, 0.875, 0.2628], ["Ge", 0.625, 0.125, 0.2628], ["Ge", 0.875, 0.375, 0.2628], ["Ge", 0.625, 0.625, 0.2628], ["Ge", 0.875, 0.875, 0.2628], ["Ge", 0.0, 0.0, 0.2252], ["Ge", 0.25, 0.25, 0.2252], ["Ge", 0.0, 0.5, 0.2252], ["Ge", 0.25, 0.75, 0.2252], ["Ge", 0.5, 0.0, 0.2252], ["Ge", 0.75, 0.25, 0.2252], ["Ge", 0.5, 0.5, 0.2252], ["Ge", 0.75, 0.75, 0.2252], ["Ge", 0.125, 0.375, 0.1877], ["Ge", 0.375, 0.125, 0.1877], ["Ge", 0.125, 0.875, 0.1877], ["Ge", 0.375, 0.625, 0.1877], ["Ge", 0.625, 0.375, 0.1877], ["Ge", 0.875, 0.125, 0.1877], ["Ge", 0.625, 0.875, 0.1877], ["Ge", 0.875, 0.625, 0.1877], ["Ge", 0.0, 0.25, 0.1501], ["Ge", 0.25, 0.0, 0.1501], ["Ge", 0.0, 0.75, 0.1501], ["Ge", 0.25, 0.5, 0.1501], ["Ge", 0.5, 0.25, 0.1501], ["Ge", 0.75, 0.0, 0.1501], ["Ge", 0.5, 0.75, 0.1501], ["Ge", 0.75, 0.5, 0.1501], ["Ge", 0.125, 0.125, 0.1126], ["Ge", 0.375, 0.375, 0.1126], ["Ge", 0.125, 0.625, 0.1126], ["Ge", 0.375, 0.875, 0.1126], ["Ge", 0.625, 0.125, 0.1126], ["Ge", 0.875, 0.375, 0.1126], ["Ge", 0.625, 0.625, 0.1126], ["Ge", 0.875, 0.875, 0.1126], ["Ge", 0.9969, 0.0014, 0.076], ["Ge", 0.2503, 0.2528, 0.0733], ["Ge", 0.0039, 0.4931, 0.074], ["Ge", 0.2511, 0.7511, 0.0739], ["Ge", 0.5016, 0.9976, 0.0742], ["Ge", 0.7491, 0.2534, 0.075], ["Ge", 0.4933, 0.5052, 0.0738], ["Ge", 0.7519, 0.7493, 0.0755], ["Ge", 0.1321, 0.3782, 0.0321], ["Ge", 0.3734, 0.1213, 0.0367], ["Ge", 0.1135, 0.8716, 0.0384], ["Ge", 0.3785, 0.6362, 0.033], ["Ge", 0.6146, 0.3723, 0.0378], ["Ge", 0.8797, 0.1312, 0.0386], ["Ge", 0.6332, 0.8756, 0.0368], ["Ge", 0.8681, 0.6136, 0.0392], ["Ge", 0.021, 0.2265, 0.9976], ["Ge", 0.2282, 0.007, 0.0028], ["Ge", 0.9992, 0.7285, 0.0026], ["Ge", 0.2322, 0.5369, 0.9947], ["Ge", 0.5117, 0.2324, 0.9985], ["Ge", 0.7425, 0.0229, 0.0018], ["Ge", 0.5362, 0.7404, 0.9962], ["Ge", 0.7253, 0.5074, 0.0009], ["O", 0.8033, 0.2054, 0.8057], ["O", 0.3935, 0.9948, 0.8921], ["Y", 0.6898, 0.198, 0.7599], ["Sr", 0.7895, 0.5744, 0.6604], ["O", 0.1246, 0.6431, 0.8393], ["Sr", 0.5281, 0.235, 0.436], ["O", 0.4957, 0.9136, 0.5594], ["Sr", 0.6378, 0.6799, 0.4628], ["O", 0.6583, 0.8265, 0.7545], ["O", 0.992, 0.5636, 0.6022], ["Sr", 0.6922, 0.609, 0.7636], ["O", 0.716, 0.1947, 0.4084], ["Sr", 0.8576, 0.9337, 0.7398], ["Y", 0.4062, 0.56, 0.6309], ["O", 0.1891, 0.1293, 0.8018], ["O", 0.4811, 0.4648, 0.4216], ["O", 0.9548, 0.9905, 0.4208], ["Sr", 0.4271, 0.9398, 0.6186], ["O", 0.2805, 0.5207, 0.9519], ["O", 0.0164, 0.3444, 0.839], ["O", 0.5737, 0.0683, 0.7882], ["O", 0.9283, 0.7652, 0.9625], ["O", 0.8043, 0.0082, 0.9599], ["O", 0.6276, 0.5661, 0.7039], ["Sr", 0.9912, 0.6814, 0.7355], ["Sr", 0.9455, 0.7576, 0.8386], ["Sr", 0.209, 0.9817, 0.8508], ["Sr", 0.4805, 0.4304, 0.8107], ["Sr", 0.2332, 0.4347, 0.7337], ["Sr", 0.7983, 0.2447, 0.5251], ["O", 0.1096, 0.6321, 0.9864], ["Y", 0.1149, 0.5355, 0.648], ["Y", 0.3654, 0.8999, 0.4424], ["Y", 0.8598, 0.6068, 0.562], ["O", 0.2854, 0.5421, 0.6798], ["Y", 0.1776, 0.9121, 0.7615], ["O", 0.5173, 0.8099, 0.9558], ["Sr", 0.949, 0.0132, 0.5792], ["Sr", 0.6132, 0.7923, 0.6913], ["Y", 0.5405, 0.8741, 0.7957], ["O", 0.3776, 0.8726, 0.3811], ["O", 0.7237, 0.1738, 0.8821], ["O", 0.9115, 0.9169, 0.8831], ["O", 0.6115, 0.2051, 0.7054], ["O", 0.9802, 0.6417, 0.4806], ["Y", 0.2289, 0.2872, 0.84], ["Y", 0.3627, 0.8349, 0.9193], ["O", 0.6327, 0.8821, 0.8483], ["O", 0.9809, 0.5489, 0.6888], ["O", 0.4759, 0.5216, 0.5758], ["Sr", 0.9684, 0.8347, 0.6571], ["Sr", 0.6378, 0.3898, 0.6023], ["O", 0.6356, 0.6242, 0.9835], ["Sr", 0.2803, 0.7585, 0.6905], ["Sr", 0.1536, 0.1856, 0.4617], ["Sr", 0.2867, 0.4978, 0.5475], ["O", 0.6187, 0.6336, 0.3932], ["O", 0.7515, 0.6864, 0.8938], ["O", 0.1822, 0.8078, 0.9021], ["O", 0.2896, 0.284, 0.4159], ["Sr", 0.7222, 0.8878, 0.9117], ["O", 0.872, 0.3733, 0.3911], ["Sr", 0.0595, 0.3351, 0.9041], ["Sr", 0.7785, 0.3507, 0.8471], ["O", 0.7906, 0.3583, 0.6517], ["Sr", 0.9464, 0.3355, 0.6091], ["O", 0.1294, 0.1171, 0.9833], ["O", 0.2471, 0.47, 0.6081], ["O", 0.1312, 0.1254, 0.3936], ["O", 0.0435, 0.3872, 0.7569], ["Y", 0.1819, 0.6098, 0.8929], ["Sr", 0.3142, 0.1418, 0.9301], ["Sr", 0.6172, 0.9682, 0.5111], ["O", 0.6177, 0.3804, 0.7637], ["O", 0.0526, 0.5166, 0.4149], ["O", 0.1538, 0.9334, 0.5764], ["O", 0.4975, 0.3986, 0.6479], ["O", 0.2592, 0.4499, 0.7987], ["O", 0.0041, 0.5435, 0.9054], ["Sr", 0.9305, 0.3472, 0.7035], ["O", 0.7225, 0.719, 0.5198], ["Sr", 0.9979, 0.1968, 0.7829], ["Sr", 0.2629, 0.4935, 0.4346], ["O", 0.1761, 0.1643, 0.885], ["Y", 0.5495, 0.3865, 0.7044], ["Sr", 0.5711, 0.7071, 0.5668], ["O", 0.495, 0.8269, 0.4747], ["Sr", 0.0099, 0.7266, 0.4264], ["O", 0.3759, 0.2826, 0.7157], ["O", 0.8394, 0.0192, 0.504], ["O", 0.2387, 0.7347, 0.4188], ["Sr", 0.3733, 0.1428, 0.7742], ["Sr", 0.5374, 0.0987, 0.8555], ["Sr", 0.3028, 0.6763, 0.8064], ["O", 0.5737, 0.9894, 0.664], ["O", 0.8991, 0.6076, 0.7916], ["O", 0.7932, 0.7597, 0.4205], ["O", 0.4747, 0.2763, 0.9555], ["O", 0.7209, 0.5859, 0.5982], ["O", 0.2499, 0.4233, 0.8834], ["O", 0.6306, 0.1311, 0.9889], ["O", 0.9424, 0.2545, 0.4717], ["Sr", 0.7525, 0.1329, 0.6587], ["Sr", 0.0328, 0.9329, 0.932], ["O", 0.2737, 0.952, 0.962], ["Sr", 0.1185, 0.0845, 0.675], ["O", 0.149, 0.73, 0.6421], ["O", 0.8105, 0.1974, 0.5845], ["O", 0.6544, 0.1665, 0.4811], ["O", 0.8244, 0.7713, 0.6954], ["Sr", 0.752, 0.2272, 0.9416], ["O", 0.3237, 0.0986, 0.651], ["Y", 0.8268, 0.1155, 0.4538], ["Y", 0.0531, 0.4922, 0.8056], ["O", 0.2658, 0.0082, 0.4755], ["O", 0.4115, 0.2452, 0.8324], ["O", 0.3367, 0.893, 0.8025], ["O", 0.9451, 0.0352, 0.6417], ["O", 0.527, 0.6652, 0.807], ["O", 0.2503, 0.6996, 0.5475], ["O", 0.1793, 0.4051, 0.4865], ["O", 0.3227, 0.9908, 0.7268], ["Sr", 0.9021, 0.8198, 0.5066], ["O", 0.4865, 0.0353, 0.4158], ["O", 0.0652, 0.9046, 0.7122], ["O", 0.1989, 0.7196, 0.752], ["Y", 0.9945, 0.4505, 0.484], ["O", 0.0888, 0.3147, 0.6613], ["O", 0.5965, 0.4762, 0.8628], ["O", 0.8569, 0.1484, 0.73], ["Sr", 0.2999, 0.3072, 0.6491], ["Sr", 0.8145, 0.029, 0.8393], ["Y", 0.448, 0.0943, 0.6938], ["Y", 0.8591, 0.6087, 0.932], ["Y", 0.1198, 0.749, 0.5847], ["O", 0.4082, 0.6684, 0.8882], ["O", 0.9366, 0.7915, 0.568], ["O", 0.4486, 0.743, 0.6442], ["O", 0.9603, 0.258, 0.9568], ["Sr", 0.4383, 0.4557, 0.9121], ["O", 0.9962, 0.918, 0.7926], ["Sr", 0.3033, 0.8987, 0.5319], ["O", 0.894, 0.4371, 0.5333], ["O", 0.7775, 0.4525, 0.9603], ["Y", 0.5848, 0.6675, 0.8624]]}, "definitions": "The barrier for holes is the channel's valence edge less the insulator's, and that for electrons is the insulator's conduction edge less the channel's. By our own rule, the glass's valence edge passes over one filled level for every 20 anions, which in oxides usually puts it 0.2 to 0.7 eV under the highest, and with nitrogen can put it further. Its conduction edge passes over up to as many empty levels that are spread over fewer than ten atoms.", "run_times": ["r²SCAN and HSE06 on the channel's crystal in our DFT code (8 atoms): 44 s on 16 vCPUs (Intel Xeon).", "melt, quench and vibrations of the glass with PET-MAD, 6 runs (101 atoms): 1,297 to 1,345 s each on 4 vCPUs (AMD EPYC).", "r²SCAN relaxation of the glass in our DFT code, 6 runs (101 atoms): 209 to 614 s each on 16 vCPUs (AMD EPYC, Intel Xeon).", "levels of the glass in our DFT code, once with HSE06 and twice with dielectric-dependent PBE0, 6 runs (101 atoms): 263 to 509 s each on 16 vCPUs (AMD EPYC, Intel Xeon).", "melt and quench of the insulator on the channel with PET-MAD, 10 runs (233 atoms): 493 to 1,026 s each on 16 vCPUs (AMD EPYC, Intel Xeon).", "r²SCAN relaxation of the stack in our DFT code, 10 runs (233 atoms): 293 to 1,273 s each on 16 vCPUs (AMD EPYC, Intel Xeon)."]}